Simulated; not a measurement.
{"material": "TaSi₂ on GaSb(001)", "family": "semiconductors under one contact", "design": {"semiconductor": "GaSb", "face": "(001)", "contact": "TaSi2"}, "name": "TaSi₂ on GaSb(001)", "semiconductor": "GaSb", "semiconductor_face": "(001)", "contact": "TaSi2", "contact_structure": "CrSi₂ type", "contact_space_group": "P6_222", "spin": "none, so any magnetic order is left out", "terminating_element": null, "segregated_element": null, "method": "Periodic cells of alternating semiconductor and contact, each with two interfaces and its own orientation of the contact, which takes the strain. The learned potential PET-MAD chose each cell's endings and arrangement. Our DFT code then relaxed all but the semiconductor's middle in r²SCAN (PAW, 480 eV). A barrier joins r²SCAN's Fermi level to the bulk's HSE06 band edges through the electrostatic potential in that middle, with spin–orbit coupling in the valence edge. It and the interface energy are means of the cell's two interfaces. The interface energy is against the bulk semiconductor and the strained contact, whose strain energy is the learned potential's, at the chemical potentials given, and against the pure element for any added atoms. A relaxation has settled once its forces are under 0.12 eV/Å and the next step promises under 0.03 eV, or once they are under 0.35 eV/Å and two steps have gained under 0.03 eV.", "check_against_measurements": {"summary": "The calculated electron barriers were compared with 84 published values, for cleanly laid metals and a few silicides on 16 semiconductors, and their difference between two semiconductors under one contact was 0.42 eV off (root mean square), or 0.38 eV without two partly finished cases. Diamond, SiC, GaN and ZnO were then set aside, as their barriers had been 0.6 to 1.2 eV off in separate checks of changing the contact, and on the other eleven it was 0.30 eV off, against 0.58 eV for predicting none, with barriers that were 0.16 eV too low on average, and nearly 0.4 eV on ZnS, ZnTe and CdTe. The difference between two contacts on one III–V crystal was worse than predicting none, and so was that between two nitrides or other such compounds on Si or Ge. On Ge, counting a later comparison, six of the seven contacts that were calculated under 0.35 eV measure 0.49 to 0.60. The ordered alloys, InAs, GaSb, AlSb, AlP, BP, BAs, BeTe, CdSe, the polar faces of CdS, compound contacts on any of these but Si and Ge, hole barriers, interface energies and the effect of changing the face are unchecked.", "properties": {"electron barrier": {"bar": "missed, with an error in a change of 0.42 eV, against a bar of 0.40 and 1.50 for predicting no change, once two partly finished cases are counted", "least_change_taken_as_resolved": "0.45 eV"}}, "failed": {"a barrier's change between two contacts on one III–V crystal": "an error in a change of 0.22 eV, against a bar of 0.40 and 0.17 for predicting no change", "a barrier's change between two nitrides or other such compounds on Si or Ge": "an error in a change of 0.36 eV, against a bar of 0.40 and 0.26 for predicting no change"}}, "notes": ["every interface is clean and at 0 K; the search lets the outer 3 to 4 Å of each crystal mix, which for a reactive metal can take up most or all of the contact, as that may be only 11 Å thick", "the search is short and can miss the lowest arrangement, and the barriers have no image lowering or band bending", "the k-mesh is shifted to leave out the zone's centre, so states at a band's very edge aren't sampled; a negative barrier means that the Fermi level lies in the band, and its size is rough", "VASP supplied the band edges' small steps from the k-mesh to the true extrema, and the spin–orbit shift"], "caution": "Some of these results are doubtful; see the notes after them.", "electron_barrier_eV": 0.45, "hole_barrier_eV": 0.09, "hse06_band_gap_eV": 0.54, "interface_energy_J_per_m2": 1.56, "values_are": "means over the cells", "cells_without_a_result": 0, "barrier_standard_error_eV": 0.1, "barrier_standard_error_is": "from the 0.14 eV by which such a contact's cells usually scatter", "chemical_potentials_against_the_elements_eV": {"Ga": -0.23, "Sb": -0.23, "Ta": -0.69, "Si": -0.35}, "cells": [{"contact_face": "(10-11)", "contact_strains_percent": [6.9, -5.1], "area_angstrom2": 112.8, "formula": "Ga48Sb54Si63Ta36", "electron_barrier_eV": 0.54, "hole_barrier_eV": -0.0, "interface_energy_J_per_m2": 1.52, "rough_electron_barriers_at_the_semiconductors_upper_and_lower_faces_from_the_field_in_its_middle_eV": [0.69, 0.39], "k_mesh": [4, 2, 1], "largest_force_eV_per_angstrom": 0.065, "relaxation_settled": true, "thickest_mixed_layer_angstrom": 0.0, "contact_atoms": 99, "contact_atoms_over_3.6_angstrom_from_the_semiconductors": 61, "structure_from_the_learned_potential": {"lattice_angstrom": [[-8.672, 0.0, 0.0], [-4.336, -13.008, 0.0], [-0.823, 2.475, 39.272]], "species": ["Si", "Si", "Si", "Si", "Si", "Si", "Si", "Si", "Si", "Ta", "Si", "Si", "Ta", "Ta", "Si", "Ta", "Ta", "Ta", "Si", "Si", "Si", "Ta", "Ta", "Ta", "Si", "Si", "Si", "Sb", "Sb", "Sb", "Sb", "Sb", "Sb", "Ga", "Ga", "Ga", "Ga", "Ga", "Ga", "Sb", "Sb", "Sb", "Sb", "Sb", "Sb", "Ga", "Ga", "Ga", "Ga", "Ga", "Ga", "Sb", "Sb", "Sb", "Sb", "Sb", "Sb", "Ga", "Ga", "Ga", "Ga", "Ga", "Ga", "Sb", "Sb", "Sb", "Sb", "Sb", "Sb", "Ga", "Ga", "Ga", "Ga", "Ga", "Ga", "Sb", "Sb", "Sb", "Sb", "Sb", "Sb", "Ga", "Ga", "Ga", "Ga", "Ga", "Ga", "Sb", "Sb", "Sb", "Sb", "Sb", "Sb", "Ga", "Ga", "Ga", "Ga", "Ga", "Ga", "Sb", "Sb", "Sb", "Sb", "Sb", "Sb", "Ga", "Ga", "Ga", "Ga", "Ga", "Ga", "Sb", "Sb", "Sb", "Sb", "Sb", "Sb", "Ga", "Ga", "Ga", "Ga", "Ga", "Ga", "Sb", "Sb", "Sb", "Sb", "Sb", "Sb", "Ta", "Ta", "Ta", "Si", "Si", "Si", "Ta", "Ta", "Ta", "Si", "Si", "Si", "Ta", "Ta", "Ta", "Si", "Si", "Si", "Si", "Si", "Si", "Si", "Si", "Si", "Si", "Si", "Si", "Si", "Si", "Si", "Ta", "Ta", "Ta", "Ta", "Ta", "Ta", "Ta", "Ta", "Ta", "Si", "Si", "Si", "Si", "Si", "Si", "Si", "Si", "Si", "Si", "Si", "Si", "Si", "Si", "Si", "Si", "Si", "Si", "Ta", "Ta", "Ta", "Ta", "Ta", "Ta", "Ta", "Ta", "Ta", "Si", "Si", "Si", "Si", "Si", "Si"], "cartesian_positions_angstrom": [[-3.371, -4.56, -17.455], [-4.772, -8.901, -17.446], [-1.936, -0.19, -17.412], [-8.847, -12.584, -17.352], [-7.346, -8.219, -17.307], [-5.979, -3.853, -17.311], [-11.491, -12.893, -16.698], [-8.618, -4.232, -16.681], [-9.915, -8.564, -16.624], [-1.973, -2.56, -16.256], [-4.536, -1.881, -16.266], [-5.893, -6.222, -16.255], [-3.363, -6.91, -16.2], [-4.78, -11.223, -16.187], [-7.301, -10.523, -16.174], [-8.513, -6.598, -15.63], [-9.884, -10.996, -15.65], [-7.251, -2.254, -15.623], [-3.12, -9.345, -15.222], [-1.861, -4.982, -15.206], [-0.572, -0.636, -15.122], [-4.397, -4.251, -15.119], [-7.468, -12.965, -15.092], [-5.682, -8.601, -15.08], [-6.935, -4.651, -14.765], [-5.685, -0.432, -14.69], [-8.264, -8.941, -14.579], [-4.543, -10.746, -13.288], [-4.446, -6.456, -13.262], [-4.114, -2.168, -13.121], [-8.466, -2.732, -13.014], [-8.736, -10.949, -12.984], [-8.741, -5.819, -12.91], [-11.031, -10.856, -11.607], [-2.354, -6.459, -11.552], [-6.509, -6.45, -11.513], [-2.038, -2.193, -11.511], [-6.313, -2.212, -11.499], [-6.498, -10.868, -11.506], [-10.881, -8.662, -10.062], [-6.556, -0.007, -10.028], [-6.547, -8.656, -10.017], [-2.132, -0.025, -9.973], [-2.177, -4.34, -9.931], [-6.383, -4.337, -9.896], [-8.697, -12.99, -8.491], [-8.716, -8.67, -8.473], [-4.359, -8.662, -8.481], [-8.63, -4.353, -8.458], [-8.664, -0.005, -8.409], [-4.28, -4.319, -8.336], [-8.674, -6.513, -6.912], [-8.67, -2.187, -6.903], [-4.33, -6.525, -6.889], [-4.337, -2.121, -6.89], [-8.677, -10.836, -6.926], [-4.335, -10.822, -6.914], [-6.504, -10.84, -5.366], [-6.504, -6.504, -5.366], [-10.84, -10.84, -5.366], [-2.168, -6.504, -5.366], [-2.168, -2.168, -5.366], [-6.504, -2.168, -5.366], [-6.504, -8.672, -3.833], [-6.504, -4.336, -3.833], [-10.84, -8.672, -3.833], [-2.168, -4.336, -3.833], [-2.168, 0.0, -3.833], [-6.504, 0.0, -3.833], [0.0, 0.0, -2.3], [-4.336, -8.672, -2.3], [-4.336, 0.0, -2.3], [-8.672, -8.672, -2.3], [-8.672, -4.336, -2.3], [-4.336, -4.336, -2.3], [-4.336, -10.84, -0.766], [-4.336, -6.504, -0.766], [-8.672, -10.84, -0.766], [-8.672, -6.504, -0.766], [-8.672, -2.168, -0.766], [-4.336, -2.168, -0.766], [-6.504, -2.168, 0.766], [-10.84, -10.84, 0.766], [-2.168, -2.168, 0.766], [-6.504, -10.84, 0.766], [-6.504, -6.504, 0.766], [-2.168, -6.504, 0.766], [-6.504, 0.0, 2.3], [-10.84, -8.672, 2.3], [-2.168, 0.0, 2.3], [-6.504, -8.672, 2.3], [-6.504, -4.336, 2.3], [-2.168, -4.336, 2.3], [-4.336, -4.336, 3.833], [-4.336, 0.0, 3.833], [-8.672, -4.336, 3.833], [0.0, 0.0, 3.833], [-4.336, -8.672, 3.833], [-8.672, -8.672, 3.833], [-4.336, -2.168, 5.366], [-8.672, -10.84, 5.366], [-8.672, -2.168, 5.366], [-4.336, -10.84, 5.366], [-4.336, -6.504, 5.366], [-8.672, -6.504, 5.366], [-2.16, -6.46, 6.912], [-2.157, -2.231, 6.887], [-6.501, -6.481, 6.944], [-6.523, -2.069, 6.937], [-10.831, -10.796, 6.937], [-6.526, -10.882, 6.916], [-1.484, -4.356, 8.331], [-2.677, -0.073, 8.292], [-6.13, -4.253, 8.438], [-10.789, -8.645, 8.482], [-6.673, -8.665, 8.484], [-11.093, -12.946, 8.54], [-3.675, -4.36, 9.693], [-0.525, -0.089, 9.781], [-4.369, -8.843, 9.899], [-8.77, -8.664, 10.44], [-7.186, -4.709, 10.816], [-5.584, -0.575, 10.855], [-6.069, -10.896, 11.052], [-3.298, -2.011, 11.09], [-4.869, -6.438, 11.085], [-9.668, -6.159, 11.594], [-8.086, -1.891, 11.613], [-11.042, -10.63, 11.734], [-3.088, -4.586, 12.72], [-1.547, -0.303, 12.724], [-4.455, -8.928, 12.718], [-7.009, -8.371, 12.803], [-8.472, -12.706, 12.871], [-5.613, -4.0, 12.903], [-9.526, -8.716, 13.175], [-8.144, -4.351, 13.274], [-6.664, -0.039, 13.341], [-2.814, -7.016, 13.788], [-4.27, -11.339, 13.8], [-1.43, -2.686, 13.845], [-6.867, -10.758, 13.846], [-5.445, -6.403, 13.896], [-4.021, -2.076, 13.934], [-8.145, -6.741, 14.282], [-9.563, -11.048, 14.317], [-6.701, -2.398, 14.376], [-11.531, -9.425, 14.862], [-10.131, -5.114, 14.876], [-8.677, -0.781, 14.891], [-5.487, -8.806, 15.068], [-2.581, -0.135, 15.086], [-4.039, -4.481, 15.103], [-8.05, -9.162, 15.587], [-6.627, -4.835, 15.63], [-5.167, -0.488, 15.652], [-2.565, -2.428, 16.16], [-4.004, -6.769, 16.139], [-5.451, -11.101, 16.127], [-10.016, -7.455, 16.101], [-11.463, -11.789, 16.101], [-8.588, -3.13, 16.125], [-5.205, -2.877, 16.752], [-6.643, -7.214, 16.731], [-8.086, -11.542, 16.729], [-2.506, -4.847, 17.29], [-3.951, -9.179, 17.275], [-1.065, -0.505, 17.288], [-8.525, -5.482, 17.314], [-9.966, -9.799, 17.294], [-7.089, -1.135, 17.319], [-5.185, -5.265, 17.844], [-6.626, -9.592, 17.83], [-3.744, -0.912, 17.853], [-8.58, -7.916, 18.395], [-10.028, -12.247, 18.389], [-7.143, -3.587, 18.405], [-2.494, -7.275, 18.484], [-3.955, -11.605, 18.481], [-1.058, -2.938, 18.498], [-3.663, -3.318, 19.082], [-5.106, -7.658, 19.078], [-6.557, -11.984, 19.075], [-9.729, -5.236, 19.586], [-11.172, -9.566, 19.558], [-8.3, -0.888, 19.581], [-8.524, -10.261, 19.587], [-5.644, -1.593, 19.597], [-7.078, -5.938, 19.604], [-3.68, -5.695, 20.178], [-5.129, -10.027, 20.174], [-2.25, -1.353, 20.183], [-9.684, -7.641, 20.781], [-11.153, -11.972, 20.74], [-8.25, -3.298, 20.771], [-7.01, -8.295, 20.779], [-8.466, -12.611, 20.736], [-5.566, -3.954, 20.748], [-3.673, -8.077, 21.303], [-5.159, -12.402, 21.312], [-2.244, -3.752, 21.314]]}, "structure_relaxed_in_r2scan": {"lattice_angstrom": [[-8.672, 0.0, 0.0], [-4.336, -13.008, 0.0], [-0.701, 2.433, 39.329]], "species": ["Si", "Si", "Si", "Si", "Si", "Si", "Si", "Si", "Si", "Ta", "Si", "Si", "Ta", "Ta", "Si", "Ta", "Ta", "Ta", "Si", "Si", "Si", "Ta", "Ta", "Ta", "Si", "Si", "Si", "Sb", "Sb", "Sb", "Sb", "Sb", "Sb", "Ga", "Ga", "Ga", "Ga", "Ga", "Ga", "Sb", "Sb", "Sb", "Sb", "Sb", "Sb", "Ga", "Ga", "Ga", "Ga", "Ga", "Ga", "Sb", "Sb", "Sb", "Sb", "Sb", "Sb", "Ga", "Ga", "Ga", "Ga", "Ga", "Ga", "Sb", "Sb", "Sb", "Sb", "Sb", "Sb", "Ga", "Ga", "Ga", "Ga", "Ga", "Ga", "Sb", "Sb", "Sb", "Sb", "Sb", "Sb", "Ga", "Ga", "Ga", "Ga", "Ga", "Ga", "Sb", "Sb", "Sb", "Sb", "Sb", "Sb", "Ga", "Ga", "Ga", "Ga", "Ga", "Ga", "Sb", "Sb", "Sb", "Sb", "Sb", "Sb", "Ga", "Ga", "Ga", "Ga", "Ga", "Ga", "Sb", "Sb", "Sb", "Sb", "Sb", "Sb", "Ga", "Ga", "Ga", "Ga", "Ga", "Ga", "Sb", "Sb", "Sb", "Sb", "Sb", "Sb", "Ta", "Ta", "Ta", "Si", "Si", "Si", "Ta", "Ta", "Ta", "Si", "Si", "Si", "Ta", "Ta", "Ta", "Si", "Si", "Si", "Si", "Si", "Si", "Si", "Si", "Si", "Si", "Si", "Si", "Si", "Si", "Si", "Ta", "Ta", "Ta", "Ta", "Ta", "Ta", "Ta", "Ta", "Ta", "Si", "Si", "Si", "Si", "Si", "Si", "Si", "Si", "Si", "Si", "Si", "Si", "Si", "Si", "Si", "Si", "Si", "Si", "Ta", "Ta", "Ta", "Ta", "Ta", "Ta", "Ta", "Ta", "Ta", "Si", "Si", "Si", "Si", "Si", "Si"], "cartesian_positions_angstrom": [[-3.416, -4.567, -17.505], [-4.836, -8.914, -17.506], [-1.977, -0.213, -17.478], [-8.841, -12.564, -17.369], [-7.358, -8.214, -17.328], [-6.011, -3.842, -17.335], [-11.529, -12.869, -16.687], [-8.649, -4.222, -16.686], [-9.972, -8.551, -16.672], [-2.003, -2.584, -16.326], [-4.554, -1.852, -16.241], [-5.92, -6.218, -16.248], [-3.393, -6.93, -16.266], [-4.831, -11.24, -16.239], [-7.322, -10.496, -16.163], [-8.527, -6.604, -15.673], [-9.882, -10.987, -15.665], [-7.261, -2.248, -15.659], [-3.138, -9.363, -15.234], [-1.906, -4.999, -15.253], [-0.604, -0.66, -15.154], [-4.422, -4.21, -15.153], [-7.465, -12.924, -15.139], [-5.643, -8.583, -15.126], [-6.973, -4.64, -14.764], [-5.713, -0.419, -14.682], [-8.261, -8.913, -14.557], [-4.575, -10.714, -13.294], [-4.474, -6.436, -13.291], [-4.132, -2.157, -13.112], [-8.393, -2.769, -12.98], [-8.68, -10.97, -12.984], [-8.681, -5.87, -12.889], [-11.027, -10.851, -11.676], [-2.398, -6.44, -11.574], [-6.454, -6.451, -11.464], [-2.027, -2.194, -11.528], [-6.279, -2.228, -11.446], [-6.452, -10.872, -11.448], [-10.868, -8.668, -10.092], [-6.552, 0.012, -10.044], [-6.542, -8.658, -9.986], [-2.118, -0.049, -9.961], [-2.174, -4.339, -9.946], [-6.372, -4.34, -9.854], [-8.696, -13.001, -8.499], [-8.722, -8.674, -8.468], [-4.338, -8.667, -8.484], [-8.634, -4.356, -8.451], [-8.646, -0.006, -8.406], [-4.263, -4.33, -8.314], [-8.678, -6.516, -6.91], [-8.671, -2.187, -6.902], [-4.32, -6.537, -6.884], [-4.337, -2.121, -6.887], [-8.676, -10.845, -6.929], [-4.329, -10.826, -6.912], [-6.504, -10.84, -5.366], [-6.504, -6.504, -5.366], [-10.84, -10.84, -5.366], [-2.168, -6.504, -5.366], [-2.168, -2.168, -5.366], [-6.504, -2.168, -5.366], [-6.504, -8.672, -3.833], [-6.504, -4.336, -3.833], [-10.84, -8.672, -3.833], [-2.168, -4.336, -3.833], [-2.168, 0.0, -3.833], [-6.504, 0.0, -3.833], [0.0, 0.0, -2.3], [-4.336, -8.672, -2.3], [-4.336, 0.0, -2.3], [-8.672, -8.672, -2.3], [-8.672, -4.336, -2.3], [-4.336, -4.336, -2.3], [-4.336, -10.84, -0.766], [-4.336, -6.504, -0.766], [-8.672, -10.84, -0.766], [-8.672, -6.504, -0.766], [-8.672, -2.168, -0.766], [-4.336, -2.168, -0.766], [-6.504, -2.168, 0.766], [-10.84, -10.84, 0.766], [-2.168, -2.168, 0.766], [-6.504, -10.84, 0.766], [-6.504, -6.504, 0.766], [-2.168, -6.504, 0.766], [-6.504, 0.0, 2.3], [-10.84, -8.672, 2.3], [-2.168, 0.0, 2.3], [-6.504, -8.672, 2.3], [-6.504, -4.336, 2.3], [-2.168, -4.336, 2.3], [-4.336, -4.336, 3.833], [-4.336, 0.0, 3.833], [-8.672, -4.336, 3.833], [0.0, 0.0, 3.833], [-4.336, -8.672, 3.833], [-8.672, -8.672, 3.833], [-4.336, -2.168, 5.366], [-8.672, -10.84, 5.366], [-8.672, -2.168, 5.366], [-4.336, -10.84, 5.366], [-4.336, -6.504, 5.366], [-8.672, -6.504, 5.366], [-2.154, -6.429, 6.9], [-2.163, -2.203, 6.882], [-6.5, -6.444, 6.93], [-6.529, -2.035, 6.933], [-10.828, -10.783, 6.93], [-6.528, -10.855, 6.906], [-1.508, -4.331, 8.352], [-2.691, -0.034, 8.312], [-6.227, -4.224, 8.469], [-10.785, -8.63, 8.485], [-6.688, -8.623, 8.471], [-11.064, -12.927, 8.568], [-3.752, -4.324, 9.612], [-0.516, -0.013, 9.77], [-4.394, -8.808, 9.852], [-8.775, -8.725, 10.428], [-7.14, -4.903, 10.86], [-5.582, -0.655, 10.87], [-6.088, -10.855, 11.065], [-3.267, -2.01, 11.094], [-4.775, -6.414, 11.096], [-9.666, -6.139, 11.581], [-8.138, -1.911, 11.632], [-11.063, -10.608, 11.675], [-3.122, -4.563, 12.73], [-1.589, -0.284, 12.733], [-4.486, -8.909, 12.711], [-7.047, -8.374, 12.803], [-8.528, -12.703, 12.83], [-5.658, -3.981, 12.881], [-9.548, -8.732, 13.219], [-8.162, -4.365, 13.321], [-6.698, -0.072, 13.364], [-2.86, -7.021, 13.746], [-4.299, -11.34, 13.716], [-1.468, -2.684, 13.777], [-6.929, -10.761, 13.86], [-5.502, -6.39, 13.906], [-4.076, -2.071, 13.945], [-8.168, -6.742, 14.289], [-9.61, -11.068, 14.303], [-6.715, -2.412, 14.41], [-11.597, -9.43, 14.855], [-10.186, -5.118, 14.874], [-8.741, -0.777, 14.891], [-5.5, -8.821, 15.052], [-2.61, -0.149, 15.08], [-4.058, -4.495, 15.094], [-8.063, -9.173, 15.615], [-6.636, -4.845, 15.662], [-5.184, -0.497, 15.674], [-2.576, -2.441, 16.134], [-4.013, -6.788, 16.115], [-5.451, -11.11, 16.099], [-10.038, -7.489, 16.061], [-11.501, -11.827, 16.064], [-8.623, -3.166, 16.084], [-5.175, -2.883, 16.788], [-6.614, -7.22, 16.765], [-8.055, -11.55, 16.76], [-2.495, -4.863, 17.311], [-3.95, -9.188, 17.299], [-1.065, -0.519, 17.307], [-8.544, -5.516, 17.3], [-9.986, -9.84, 17.28], [-7.11, -1.166, 17.306], [-5.138, -5.291, 17.873], [-6.581, -9.619, 17.858], [-3.706, -0.939, 17.877], [-8.568, -7.945, 18.394], [-10.034, -12.28, 18.396], [-7.135, -3.622, 18.415], [-2.444, -7.288, 18.484], [-3.91, -11.621, 18.478], [-1.012, -2.952, 18.5], [-3.635, -3.332, 19.11], [-5.079, -7.672, 19.113], [-6.534, -11.994, 19.104], [-9.682, -5.246, 19.612], [-11.13, -9.568, 19.596], [-8.258, -0.9, 19.609], [-8.526, -10.299, 19.562], [-5.652, -1.636, 19.576], [-7.077, -5.983, 19.575], [-3.598, -5.712, 20.203], [-5.039, -10.05, 20.208], [-2.169, -1.371, 20.203], [-9.619, -7.672, 20.81], [-11.108, -11.985, 20.784], [-8.191, -3.323, 20.817], [-6.968, -8.342, 20.814], [-8.446, -12.662, 20.783], [-5.53, -3.997, 20.788], [-3.587, -8.086, 21.372], [-5.082, -12.422, 21.358], [-2.163, -3.769, 21.361]]}}, {"contact_face": "(10-11)", "contact_strains_percent": [6.9, -5.1], "area_angstrom2": 112.8, "formula": "Ga50Sb54Si62Ta36", "electron_barrier_eV": 0.36, "hole_barrier_eV": 0.17, "interface_energy_J_per_m2": 1.61, "k_mesh": [4, 2, 1], "largest_force_eV_per_angstrom": 0.082, "relaxation_settled": true, "thickest_mixed_layer_angstrom": 0.0, "contact_atoms": 98, "contact_atoms_over_3.6_angstrom_from_the_semiconductors": 63, "structure_from_the_learned_potential": {"lattice_angstrom": [[-8.672, 0.0, 0.0], [-4.336, -13.008, 0.0], [-4.398, -1.985, 39.46]], "species": ["Si", "Si", "Si", "Si", "Si", "Si", "Si", "Si", "Si", "Si", "Si", "Si", "Ta", "Ta", "Si", "Ta", "Si", "Si", "Ta", "Ta", "Ta", "Si", "Si", "Ta", "Si", "Ta", "Ta", "Sb", "Sb", "Sb", "Sb", "Sb", "Sb", "Ga", "Ga", "Ga", "Ga", "Ga", "Ga", "Ga", "Sb", "Sb", "Sb", "Sb", "Sb", "Sb", "Ga", "Ga", "Ga", "Ga", "Ga", "Ga", "Sb", "Sb", "Sb", "Sb", "Sb", "Sb", "Ga", "Ga", "Ga", "Ga", "Ga", "Ga", "Sb", "Sb", "Sb", "Sb", "Sb", "Sb", "Ga", "Ga", "Ga", "Ga", "Ga", "Ga", "Sb", "Sb", "Sb", "Sb", "Sb", "Sb", "Ga", "Ga", "Ga", "Ga", "Ga", "Ga", "Sb", "Sb", "Sb", "Sb", "Sb", "Sb", "Ga", "Ga", "Ga", "Ga", "Ga", "Ga", "Sb", "Sb", "Sb", "Sb", "Sb", "Sb", "Ga", "Ga", "Ga", "Ga", "Ga", "Ga", "Sb", "Sb", "Sb", "Sb", "Sb", "Sb", "Ga", "Ga", "Ga", "Ga", "Ga", "Ga", "Sb", "Sb", "Sb", "Sb", "Sb", "Sb", "Ga", "Si", "Si", "Ta", "Ta", "Ta", "Si", "Si", "Si", "Ta", "Ta", "Ta", "Si", "Ta", "Ta", "Si", "Ta", "Si", "Si", "Si", "Si", "Si", "Si", "Si", "Si", "Si", "Si", "Si", "Si", "Si", "Si", "Si", "Si", "Ta", "Ta", "Ta", "Ta", "Ta", "Ta", "Ta", "Ta", "Ta", "Si", "Si", "Si", "Si", "Si", "Si", "Si", "Si", "Si", "Si", "Si", "Si", "Si", "Si", "Si", "Si", "Si", "Si", "Ta", "Ta", "Ta", "Ta", "Ta", "Ta", "Ta", "Ta", "Ta", "Si", "Si", "Si"], "cartesian_positions_angstrom": [[-3.613, -4.85, -17.619], [-10.84, -9.189, -17.602], [-5.062, -0.499, -17.587], [-7.659, -0.145, -17.087], [-4.735, -8.792, -17.079], [-6.219, -4.496, -17.072], [-8.778, -5.134, -16.886], [-7.324, -9.486, -16.836], [-1.66, -0.807, -16.807], [-10.79, -6.746, -16.349], [-3.562, -2.434, -16.325], [-9.324, -11.122, -16.297], [-6.243, -2.102, -15.913], [-12.036, -10.746, -15.867], [-8.806, -2.68, -15.869], [-4.752, -6.372, -15.835], [-5.997, -11.378, -15.813], [-7.302, -7.012, -15.787], [-2.052, -4.4, -15.352], [-9.305, -8.693, -15.314], [-3.625, -0.105, -15.107], [-10.499, -12.73, -14.834], [-3.103, -8.366, -14.81], [-8.69, -0.275, -14.767], [-4.65, -3.97, -14.754], [-7.289, -4.554, -14.751], [-5.647, -8.968, -14.745], [-9.15, -6.414, -13.466], [-8.585, -10.702, -13.373], [-4.131, -10.975, -13.048], [-4.795, -6.734, -13.017], [-4.043, -2.118, -12.951], [-8.395, -2.459, -12.932], [-6.37, -12.72, -12.895], [-6.379, -9.551, -12.25], [-2.406, -6.529, -11.625], [-6.981, -6.204, -11.593], [-10.611, -10.834, -11.535], [-6.275, -2.084, -11.421], [-1.904, -2.444, -11.354], [-2.09, -0.072, -10.13], [-10.855, -8.667, -10.045], [-6.619, -8.392, -9.954], [-10.733, -12.939, -9.955], [-6.537, -4.226, -9.897], [-2.225, -4.531, -9.872], [-12.974, -12.971, -8.515], [-4.362, -8.656, -8.506], [-4.223, -0.01, -8.486], [-8.752, -8.683, -8.428], [-8.703, -4.338, -8.384], [-4.385, -4.378, -8.365], [-8.67, -6.519, -6.883], [-8.687, -2.128, -6.918], [-4.338, -6.546, -6.879], [-4.324, -2.162, -6.907], [-8.655, -10.861, -6.919], [-4.351, -10.822, -6.942], [-6.504, -10.84, -5.366], [-6.504, -6.504, -5.366], [-10.84, -10.84, -5.366], [-2.168, -6.504, -5.366], [-2.168, -2.168, -5.366], [-6.504, -2.168, -5.366], [-6.504, -8.672, -3.833], [-6.504, -4.336, -3.833], [-10.84, -8.672, -3.833], [-2.168, -4.336, -3.833], [-2.168, 0.0, -3.833], [-6.504, 0.0, -3.833], [0.0, 0.0, -2.3], [-4.336, -8.672, -2.3], [-4.336, 0.0, -2.3], [-8.672, -8.672, -2.3], [-8.672, -4.336, -2.3], [-4.336, -4.336, -2.3], [-4.336, -10.84, -0.766], [-4.336, -6.504, -0.766], [-8.672, -10.84, -0.766], [-8.672, -6.504, -0.766], [-8.672, -2.168, -0.766], [-4.336, -2.168, -0.766], [-6.504, -2.168, 0.766], [-10.84, -10.84, 0.766], [-2.168, -2.168, 0.766], [-6.504, -10.84, 0.766], [-6.504, -6.504, 0.766], [-2.168, -6.504, 0.766], [-6.504, 0.0, 2.3], [-10.84, -8.672, 2.3], [-2.168, 0.0, 2.3], [-6.504, -8.672, 2.3], [-6.504, -4.336, 2.3], [-2.168, -4.336, 2.3], [-4.336, -4.336, 3.833], [-4.336, 0.0, 3.833], [-8.672, -4.336, 3.833], [0.0, 0.0, 3.833], [-4.336, -8.672, 3.833], [-8.672, -8.672, 3.833], [-4.336, -2.168, 5.366], [-8.672, -10.84, 5.366], [-8.672, -2.168, 5.366], [-4.336, -10.84, 5.366], [-4.336, -6.504, 5.366], [-8.672, -6.504, 5.366], [-2.142, -6.524, 6.978], [-2.165, -2.196, 6.845], [-6.534, -6.448, 6.91], [-6.515, -2.235, 6.893], [-10.807, -10.805, 6.901], [-6.529, -10.803, 6.898], [-6.316, -0.04, 8.33], [-2.169, -0.038, 8.34], [-6.609, -8.618, 8.433], [-2.06, -4.258, 8.466], [-10.687, -8.732, 8.562], [-6.658, -4.316, 8.569], [-12.882, -12.976, 9.626], [-4.373, -8.747, 9.774], [-4.327, -4.359, 9.794], [-4.236, -0.334, 10.019], [-8.507, -8.653, 10.404], [-8.741, -4.054, 10.426], [-4.069, -6.557, 11.251], [-4.738, -10.946, 11.286], [-8.53, -11.152, 11.613], [-9.796, -6.347, 11.625], [-4.59, -2.43, 11.68], [-8.949, -1.384, 11.81], [-11.103, -12.272, 12.412], [-6.727, -4.29, 12.751], [-5.482, -8.558, 12.921], [-9.278, -3.838, 13.221], [-6.447, -12.448, 13.27], [-8.057, -8.201, 13.278], [-10.594, -8.863, 13.438], [-3.225, -4.488, 13.444], [-4.664, -0.152, 13.612], [-6.662, -1.83, 13.708], [-5.217, -6.145, 13.792], [-3.846, -10.449, 13.889], [-7.852, -5.765, 14.384], [-3.251, -2.107, 14.426], [-9.042, -10.738, 14.473], [-6.492, -10.1, 14.477], [-10.42, -6.428, 14.463], [-0.712, -1.408, 14.488], [-5.278, -3.781, 14.857], [-3.786, -8.078, 14.888], [-11.112, -12.442, 14.955], [-4.949, -12.102, 15.472], [-7.825, -3.421, 15.468], [-6.426, -7.74, 15.491], [-1.75, -4.07, 15.61], [-7.5, -12.734, 15.642], [-9.031, -8.411, 15.663], [-5.17, -1.406, 16.163], [-10.966, -10.063, 16.198], [-3.705, -5.735, 16.164], [-1.839, -1.627, 16.74], [-7.62, -10.281, 16.738], [-9.055, -5.949, 16.712], [-6.382, -5.305, 16.701], [-7.84, -0.997, 16.704], [-4.942, -9.639, 16.713], [-3.723, -3.348, 17.281], [-9.511, -12.032, 17.284], [-10.957, -7.686, 17.328], [-8.984, -3.594, 17.856], [-6.096, -12.268, 17.863], [-7.544, -7.926, 17.871], [-6.343, -2.904, 17.886], [-12.13, -11.578, 17.897], [-4.901, -7.225, 17.883], [-2.291, -5.3, 18.39], [-3.756, -0.978, 18.401], [-9.522, -9.652, 18.409], [-4.906, -4.933, 18.974], [-6.364, -0.603, 18.978], [-3.472, -9.278, 18.998], [-7.503, -5.585, 19.073], [-8.949, -1.257, 19.075], [-6.049, -9.931, 19.08], [-2.21, -2.916, 19.618], [-7.999, -11.599, 19.628], [-9.427, -7.251, 19.639], [-7.556, -3.136, 20.163], [-4.652, -11.819, 20.159], [-6.088, -7.475, 20.149], [-3.442, -6.839, 20.175], [-4.914, -2.508, 20.181], [-10.682, -11.182, 20.188], [-9.441, -4.87, 20.753], [-2.209, -0.538, 20.726], [-7.975, -9.21, 20.732], [-6.059, -5.136, 21.357], [-7.5, -0.789, 21.347], [-4.588, -9.483, 21.383], [-3.412, -4.419, 21.298], [-4.856, -0.095, 21.332], [-10.616, -8.766, 21.338]]}, "structure_relaxed_in_r2scan": {"lattice_angstrom": [[-8.672, 0.0, 0.0], [-4.336, -13.008, 0.0], [-4.27, -1.957, 39.503]], "species": ["Si", "Si", "Si", "Si", "Si", "Si", "Si", "Si", "Si", "Si", "Si", "Si", "Ta", "Ta", "Si", "Ta", "Si", "Si", "Ta", "Ta", "Ta", "Si", "Si", "Ta", "Si", "Ta", "Ta", "Sb", "Sb", "Sb", "Sb", "Sb", "Sb", "Ga", "Ga", "Ga", "Ga", "Ga", "Ga", "Ga", "Sb", "Sb", "Sb", "Sb", "Sb", "Sb", "Ga", "Ga", "Ga", "Ga", "Ga", "Ga", "Sb", "Sb", "Sb", "Sb", "Sb", "Sb", "Ga", "Ga", "Ga", "Ga", "Ga", "Ga", "Sb", "Sb", "Sb", "Sb", "Sb", "Sb", "Ga", "Ga", "Ga", "Ga", "Ga", "Ga", "Sb", "Sb", "Sb", "Sb", "Sb", "Sb", "Ga", "Ga", "Ga", "Ga", "Ga", "Ga", "Sb", "Sb", "Sb", "Sb", "Sb", "Sb", "Ga", "Ga", "Ga", "Ga", "Ga", "Ga", "Sb", "Sb", "Sb", "Sb", "Sb", "Sb", "Ga", "Ga", "Ga", "Ga", "Ga", "Ga", "Sb", "Sb", "Sb", "Sb", "Sb", "Sb", "Ga", "Ga", "Ga", "Ga", "Ga", "Ga", "Sb", "Sb", "Sb", "Sb", "Sb", "Sb", "Ga", "Si", "Si", "Ta", "Ta", "Ta", "Si", "Si", "Si", "Ta", "Ta", "Ta", "Si", "Ta", "Ta", "Si", "Ta", "Si", "Si", "Si", "Si", "Si", "Si", "Si", "Si", "Si", "Si", "Si", "Si", "Si", "Si", "Si", "Si", "Ta", "Ta", "Ta", "Ta", "Ta", "Ta", "Ta", "Ta", "Ta", "Si", "Si", "Si", "Si", "Si", "Si", "Si", "Si", "Si", "Si", "Si", "Si", "Si", "Si", "Si", "Si", "Si", "Si", "Ta", "Ta", "Ta", "Ta", "Ta", "Ta", "Ta", "Ta", "Ta", "Si", "Si", "Si"], "cartesian_positions_angstrom": [[-3.658, -4.841, -17.649], [-10.871, -9.188, -17.612], [-5.092, -0.514, -17.605], [-7.693, -0.154, -17.094], [-4.763, -8.824, -17.088], [-6.25, -4.505, -17.084], [-8.784, -5.129, -16.869], [-7.322, -9.49, -16.797], [-1.624, -0.799, -16.797], [-10.787, -6.743, -16.4], [-3.581, -2.417, -16.336], [-9.346, -11.122, -16.33], [-6.271, -2.1, -15.919], [-12.023, -10.761, -15.865], [-8.867, -2.674, -15.76], [-4.74, -6.375, -15.853], [-6.013, -11.34, -15.746], [-7.3, -7.015, -15.758], [-2.077, -4.412, -15.367], [-9.285, -8.72, -15.306], [-3.603, -0.105, -15.18], [-10.469, -12.727, -14.772], [-3.072, -8.357, -14.791], [-8.673, -0.252, -14.771], [-4.654, -3.981, -14.764], [-7.278, -4.54, -14.754], [-5.588, -8.898, -14.737], [-9.119, -6.423, -13.459], [-8.771, -10.84, -13.313], [-4.192, -10.893, -13.017], [-4.719, -6.707, -12.977], [-3.942, -2.152, -12.995], [-8.275, -2.424, -12.91], [-6.42, -12.569, -12.899], [-6.582, -9.471, -12.382], [-2.371, -6.517, -11.589], [-6.941, -6.205, -11.559], [-10.694, -10.865, -11.443], [-6.157, -2.087, -11.412], [-1.826, -2.451, -11.374], [-2.065, -0.08, -10.166], [-10.87, -8.661, -10.022], [-6.665, -8.425, -9.994], [-10.733, -12.979, -9.905], [-6.499, -4.209, -9.883], [-2.191, -4.515, -9.863], [-12.987, -12.994, -8.503], [-4.399, -8.658, -8.52], [-4.185, -0.012, -8.492], [-8.762, -8.684, -8.412], [-8.675, -4.339, -8.376], [-4.352, -4.388, -8.357], [-8.666, -6.518, -6.875], [-8.688, -2.134, -6.905], [-4.341, -6.557, -6.879], [-4.32, -2.161, -6.907], [-8.652, -10.869, -6.912], [-4.355, -10.83, -6.946], [-6.504, -10.84, -5.366], [-6.504, -6.504, -5.366], [-10.84, -10.84, -5.366], [-2.168, -6.504, -5.366], [-2.168, -2.168, -5.366], [-6.504, -2.168, -5.366], [-6.504, -8.672, -3.833], [-6.504, -4.336, -3.833], [-10.84, -8.672, -3.833], [-2.168, -4.336, -3.833], [-2.168, 0.0, -3.833], [-6.504, 0.0, -3.833], [0.0, 0.0, -2.3], [-4.336, -8.672, -2.3], [-4.336, 0.0, -2.3], [-8.672, -8.672, -2.3], [-8.672, -4.336, -2.3], [-4.336, -4.336, -2.3], [-4.336, -10.84, -0.766], [-4.336, -6.504, -0.766], [-8.672, -10.84, -0.766], [-8.672, -6.504, -0.766], [-8.672, -2.168, -0.766], [-4.336, -2.168, -0.766], [-6.504, -2.168, 0.766], [-10.84, -10.84, 0.766], [-2.168, -2.168, 0.766], [-6.504, -10.84, 0.766], [-6.504, -6.504, 0.766], [-2.168, -6.504, 0.766], [-6.504, 0.0, 2.3], [-10.84, -8.672, 2.3], [-2.168, 0.0, 2.3], [-6.504, -8.672, 2.3], [-6.504, -4.336, 2.3], [-2.168, -4.336, 2.3], [-4.336, -4.336, 3.833], [-4.336, 0.0, 3.833], [-8.672, -4.336, 3.833], [0.0, 0.0, 3.833], [-4.336, -8.672, 3.833], [-8.672, -8.672, 3.833], [-4.336, -2.168, 5.366], [-8.672, -10.84, 5.366], [-8.672, -2.168, 5.366], [-4.336, -10.84, 5.366], [-4.336, -6.504, 5.366], [-8.672, -6.504, 5.366], [-2.145, -6.545, 6.984], [-2.166, -2.193, 6.841], [-6.542, -6.431, 6.906], [-6.52, -2.246, 6.894], [-10.803, -10.785, 6.901], [-6.535, -10.803, 6.897], [-6.315, -0.033, 8.305], [-2.173, -0.036, 8.343], [-6.605, -8.615, 8.416], [-2.112, -4.268, 8.451], [-10.646, -8.741, 8.607], [-6.738, -4.323, 8.565], [-12.878, -12.968, 9.618], [-4.366, -8.75, 9.754], [-4.4, -4.352, 9.758], [-4.246, -0.383, 9.99], [-8.417, -8.598, 10.462], [-8.858, -4.028, 10.417], [-4.164, -6.552, 11.231], [-4.897, -10.954, 11.293], [-8.588, -11.216, 11.594], [-9.889, -6.332, 11.621], [-4.622, -2.479, 11.669], [-8.994, -1.384, 11.772], [-11.143, -12.193, 12.367], [-6.751, -4.29, 12.743], [-5.499, -8.538, 12.91], [-9.31, -3.843, 13.245], [-6.518, -12.467, 13.291], [-8.08, -8.196, 13.28], [-10.622, -8.882, 13.419], [-3.254, -4.47, 13.431], [-4.709, -0.17, 13.57], [-6.732, -1.81, 13.718], [-5.242, -6.124, 13.807], [-3.894, -10.457, 13.907], [-7.868, -5.776, 14.363], [-3.285, -2.108, 14.447], [-9.044, -10.749, 14.494], [-6.516, -10.092, 14.453], [-10.419, -6.452, 14.488], [-0.738, -1.406, 14.439], [-5.301, -3.749, 14.849], [-3.797, -8.067, 14.881], [-11.092, -12.41, 14.955], [-4.992, -12.11, 15.473], [-7.847, -3.415, 15.471], [-6.42, -7.742, 15.492], [-1.76, -4.086, 15.636], [-7.514, -12.744, 15.679], [-9.012, -8.424, 15.687], [-5.176, -1.387, 16.167], [-10.969, -10.046, 16.19], [-3.716, -5.721, 16.151], [-1.808, -1.642, 16.725], [-7.588, -10.297, 16.735], [-9.018, -5.962, 16.693], [-6.367, -5.291, 16.7], [-7.822, -0.978, 16.702], [-4.929, -9.638, 16.709], [-3.739, -3.336, 17.307], [-9.512, -12.012, 17.315], [-10.966, -7.673, 17.34], [-8.927, -3.585, 17.891], [-6.024, -12.274, 17.915], [-7.474, -7.929, 17.911], [-6.323, -2.888, 17.907], [-12.099, -11.556, 17.908], [-4.872, -7.214, 17.89], [-2.251, -5.279, 18.405], [-3.698, -0.958, 18.424], [-9.472, -9.624, 18.434], [-4.872, -4.932, 19.004], [-6.329, -0.598, 19.01], [-3.429, -9.274, 19.025], [-7.439, -5.578, 19.102], [-8.884, -1.254, 19.114], [-5.977, -9.928, 19.122], [-2.181, -2.915, 19.647], [-7.959, -11.602, 19.656], [-9.398, -7.244, 19.644], [-7.48, -3.134, 20.199], [-4.563, -11.821, 20.2], [-6.003, -7.472, 20.183], [-3.38, -6.847, 20.194], [-4.861, -2.51, 20.199], [-10.615, -11.187, 20.207], [-9.389, -4.844, 20.765], [-2.144, -0.514, 20.759], [-7.921, -9.183, 20.756], [-5.957, -5.131, 21.415], [-7.389, -0.784, 21.411], [-4.46, -9.482, 21.434], [-3.346, -4.412, 21.401], [-4.772, -0.094, 21.438], [-10.528, -8.754, 21.413]]}}], "notes_on_the_results": {"notes": ["in cell 1 the two interfaces together are rich in the semiconductor's anions, as the search could choose among a face's endings and add atoms; a real contact with fewer to draw on could have another barrier", "the chemical potentials given are in the middle of the range that the two crystals allow; the search could add or remove atoms at those, as if from a reservoir, and the interface energy includes what that gained; had the two crystals been their only source, with pure elements left over, the same cells would give about 1.9 J/m², or less if those elements reacted in turn", "at hole barriers under −0.07 eV the Fermi level is inside r²SCAN's own valence band, whose holes may hold the barrier up", "the calculated gap is 0.2 to 0.4 eV narrower than the measured one"]}, "run_times": ["structure search with the learned potential PET-MAD, 4 runs (201 to 227 atoms): 972 to 1,786 s each on 16 vCPUs (AMD EPYC).", "r²SCAN relaxation in our DFT code, 2 runs (201 to 202 atoms): 224 to 643 s each on 60 vCPUs (AMD EPYC).", "r²SCAN single point in our DFT code (201 atoms): 359 s on 60 vCPUs (AMD EPYC).", "r²SCAN single point in our DFT code (202 atoms): 238 s on 60 vCPUs (AMD EPYC)."]}